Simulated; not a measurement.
{"formula": "AgBiS2", "space_group": "R-3m", "property": "refractive index and optical absorption", "method": {"name": "r²SCAN by independent particles, moved to HSE06's gap, without excitons, local fields, phonons or spin–orbit coupling", "program": "dft", "known_error": "In our tests on 54 crystals with direct gaps over 1.2 eV, it missed the refractive index measured below the gap by 3% on average, while Abbe numbers were about a quarter too high, and absorption near the edge was often only half the measured."}, "notes": ["If p, d or f levels of Bi form a band edge, spin–orbit coupling mixes them, which can brighten a weak or forbidden transition, though not one that parity forbids, and can shrink the spread between polarisations.", "The onsets share the error of HSE06's gap. In our tests on 56 compounds of Tl, Pb or Bi, HSE06 without spin–orbit coupling missed the measured gap by 0.5 eV on average, and was usually too wide.", "Coordinates of k are in the reciprocal axes of the conventional cell.", "The remaining notes are on the crystal's structure and ground state.", "A measured crystal that otherwise matches it is reported with a distortion to a lower symmetry, which the calculated one lacks.", "r²SCAN puts Cu's and Ag's filled d levels too high, so such a compound's gap is typically 0.6 to 1.1 eV too narrow, and can close.", "With spin–orbit coupling a gap in r²SCAN is usually too narrow, so it needn't be nearer the real one than the gap without."], "caution": "Some of these results are doubtful; see the notes after them.", "values": {"refractive_index_at_long_wavelengths": 3.75, "electronic_permittivity": 14.1, "refractive_index_at_589_nm": 5.03, "refractive_index_at_589_nm_by_polarisation": {"across c": 5.28, "along c": 4.49}, "birefringence_at_long_wavelengths": 0.192, "birefringence_at_589_nm": 0.786, "abbe_number": null, "onset_of_direct_absorption_at_1_per_μm_eV": 1.85, "onset_above_band_gap_eV": 0.74, "onset_of_direct_absorption_at_10_per_μm_eV": 2.22, "direct_absorption_at_589_nm_per_μm": 2.1, "efficiency_of_an_ideal_solar_cell_0.5_μm_thick_by_direct_absorption_percent": 12.6}, "structure": {"cell": {"a": 4.027, "c": 19.013}, "sites": [["Ag", "3a", 0, 0, 0], ["Bi", "3b", 0, 0, 0.5], ["S", "6c", 0, 0, 0.2525]], "relaxed_in": "r²SCAN", "starting_structure": "a calculated one from the Materials Project"}, "ground_state": {"method": "r²SCAN", "program": "dft", "energy_above_hull_meV_per_atom": 10, "magnetic_order": "none"}, "notes_on_the_results": {"notes": ["Every transition is moved up by 0.31 eV, which makes the least direct gap 1.85 eV, as in HSE06. The band gap in HSE06 is 1.11 eV, and without phonons nothing is absorbed between the two.", "The transition across r²SCAN's least direct gap, at a point near k = (0.06, 0, 1.44), is weak: its Kane energy 2|p|²/m is 0.94 eV, as a mean over polarisations (0.11 across c and 2.6 along c). The first transition at that point whose mean Kane energy is 1 eV or more lies 0.76 eV higher.", "Some polarisation reaches 1 per μm at 1.85 eV, and at 2.11 eV all of them do, a spread of 0.25 eV. By axis, it is first reached at 2.11 eV across c and 1.85 eV along c.", "Up to 9 eV, the mean ε₂, smoothed, has a peak of 34 at 3.0 eV.", "Light of 589 nm lies above the direct gap, so the index there is the real part of a complex one, which we haven't tested and which can change fast with the wavelength. The mean index rises by 0.7677 from 656 to 486 nm, for an Abbe number of 5.3, which doesn't count, since the crystal absorbs at or near those wavelengths.", "Sunlight (AM1.5G) offers 44.1 mA/cm² above the band gap of 1.11 eV, of which a film 500 nm thick on a mirror, with no reflection at its front, absorbs 17.3. With only the radiative loss of a perfect absorber with that gap, a film's efficiency would be 12.6%. That counts only direct absorption. With so indirect a gap a real film also absorbs with a phonon's help, as silicon does, and could be far more efficient.", "Spin–orbit coupling, which is left out, narrows the least direct gap by 0.48 eV, and may move the onsets by as much. The absorption at 589 nm could then be much stronger. A solar cell's efficiency could be far from this one.", "The remaining notes are on the crystal's structure and ground state.", "The crystal lies 10 meV per atom above another structure of this formula, one from our own calculations in space group P3_121."]}, "run_times": {"this_property": ["HSE06 single point with band energies (4 atoms, 196 k-points, bands at 6 k-points): 36 s on 16 vCPUs (AMD EPYC).", "HSE06 single point (4 atoms, 196 k-points): 13 s on 16 vCPUs (AMD EPYC).", "r²SCAN single point with independent-particle optics, 2 runs (4 atoms, 392 k-points): 5 s (1 k-point for the optics, 8 empty bands) and 62 s (18 empty bands) on 4 vCPUs (AMD EPYC).", "Together these used 18 vCPU-minutes."]}}